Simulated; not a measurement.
{"formula": "Mg3TeSe2", "space_group": "Cc", "property": "point defect", "of": {"defect": "Te on Se's site", "site": ["Se", "4a", 0.3928, 0.2544, 0.6339]}, "method": {"name": "HSE06 supercell at one k-point, with the atoms held where r²SCAN+rVV10 left them after a search in PBEsol, and corrected for its size", "program": "VASP 6.6.1, with our DFT code for the band gap and the permittivities, and pydefect 0.10.1 for the correction", "known_error": "This sort of defect wasn't checked systematically, but donors' levels deeper than 0.1 eV were 0.3 eV from measured ones on average, and anion vacancies' 0.5 eV."}, "notes": ["Charges from +2 to −2 were calculated, in a supercell of 48 atoms whose images lie 11.4 Å apart. There, at one mean-value k-point, away from Γ, VASP relaxed 16 defect structures with PBEsol, and then, with r²SCAN+rVV10, the best at each charge that the defect held. A relaxation stops, often at its first step in the second functional, once it is predicted to gain under 4 meV more in the first or 8 meV in the second, and that gain is counted. One that runs out of steps may have up to 50 meV left. The size correction (after Kumagai and Oba) uses a static permittivity of 6.9 to 7.0 by axis. Of two sites it is on the one that is lowest at a charge of 0, by 0.01 eV in PBEsol. Its other charges were started only there, and on another site its levels may differ.", "An electron that might trap itself beside it wasn't sought.", "The remaining notes are on the crystal's structure and ground state.", "The gap in r²SCAN+rVV10 is typically 20 to 30% too narrow, by our tests.", "With spin–orbit coupling a gap in r²SCAN+rVV10 is usually too narrow, so it needn't be nearer the real one than the gap without."], "caution": "Some of these results are doubtful; see the notes after them.", "values": {"stable_charges": null, "transition_levels": null}, "structure": {"cell": {"a": 7.461, "b": 12.939, "c": 7.452, "beta": 109.3}, "sites": [["Mg", "4a", 0, 0.0824, 0], ["Mg", "4a", 0.0262, 0.239, 0.5018], ["Mg", "4a", 0.031, 0.4057, 0.0222], ["Te", "4a", 0.3934, 0.086, 0.1308], ["Se", "4a", 0.3928, 0.2544, 0.6339], ["Se", "4a", 0.3947, 0.4175, 0.1332]], "relaxed_in": "r²SCAN+rVV10", "starting_structure": "a calculated one from the Alexandria database"}, "ground_state": {"method": "r²SCAN+rVV10", "program": "our DFT code", "energy_above_hull_meV_per_atom": 27, "magnetic_order": "none"}, "notes_on_the_results": {"notes": ["VASP then ran HSE06 on three of the defect's structures and on the perfect cell, with the atoms held. Those are the states that were stable in r²SCAN or might become so, and the hybrid hasn't tested any other charge. The valence-band top is the perfect cell's highest level, moved by r²SCAN's step from its k-point to the true top, and the gap of 3.2 eV is HSE06's by our DFT code. These values leave out spin–orbit coupling, which narrows the ground state's gap by 0.13 eV.", "Its levels in HSE06 aren't settled, since the study in r²SCAN, with self-interaction taken out, traps a hole on it, and the hybrid binds it less than that study does, and by under 0.6 eV if at all, on a structure from that study.", "Counting from the valence-band top, the study from r²SCAN+rVV10's energies, in the same gap, has (+1/0) at 0.33 eV. That study's energy at a charge of +1 isn't plain r²SCAN's, whose self-interaction tends to spread a carrier. The trapped hole's energy is taken from its orbital, as calculated in the same structure without that carrier. Not all of that study's levels are settled.", "These further numbers aren't settled. By HSE06's own states, at +1 and 0, (+1/0) lies 0.07 eV inside the valence band, and the charge is 0 throughout the gap. At a charge of +1 another structure lies 0.01 eV lower, but there a carrier has a wide orbital, which in so small a cell gains too much by exchange with itself."]}, "run_times": {"this_property": ["Our DFT code, r²SCAN single point, 2 runs (12 atoms): 14 s (3×3×3 k-mesh) and 37 s (5×5×5 k-mesh) on 4 vCPUs (AMD EPYC).", "Our DFT code, r²SCAN single point with band energies (12 atoms, 3×3×3 k-mesh, bands at 77 k-points): 17 s on 16 vCPUs (AMD EPYC).", "Our DFT code, r²SCAN single point with band energies, 2 runs (12 atoms): 19 s (3×3×3 k-mesh, bands at 10 k-points) and 27 s (4×4×4 k-mesh, bands at 4 k-points) on 4 vCPUs (AMD EPYC).", "Our DFT code, HSE06 single point with band energies (12 atoms, 3×3×3 k-mesh, bands at 2 k-points): 2.1 min on 16 vCPUs (AMD EPYC).", "Our DFT code, r²SCAN DFPT Γ-point phonons, permittivity and Born charges with their ground state (12 atoms, 3×3×3 k-mesh, further k-points of its own for the field's response): 74 s on 16 vCPUs (AMD EPYC).", "pydefect, finite-size charge corrections, 23 runs: 2 to 4 s each on 4 vCPUs (AMD EPYC), summing to 61 s.", "Its runs, timed or not, include those on the perfect crystal, and the semilocal search for the defect's structures."]}}